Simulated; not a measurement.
{"film": "amorphous In–Ga–Zn oxide (In:Ga:Zn = 2:1:1)", "atoms_in_a_cell": {"In": 36, "Ga": 18, "Zn": 18, "O": 99}, "method": "Plane-wave PAW calculations in our DFT code, on periodic amorphous cells of about 72 metal atoms, which a learned potential quenched and r²SCAN relaxed. The other methods are single points there, and the nuclei are at rest. DD-PBE0 has 1/ε∞ of exact exchange, and HISS is a double range-separated hybrid. DD-RSH-CAM has Thomas and Fermi's range here, counting the d shells, which isn't fitted to ε(q) as the published method's is. In the gaps that share is 0.267 and that range 1.28 Å⁻¹, while for ε∞ DD-PBE0's share is 1.11 over r²SCAN's ε∞ of the cell. The structures are from the one k-point (¼, ¼, ¼), and the levels and masses from a 2×2×2 mesh that includes Γ. Permittivities are by perturbation theory, with the field on a shifted 2×2×2 mesh. The middle of the smooth cutoff is at 540 eV, or 510 in the hybrids and 570 in TASK, and the ageing's trials were at 330.", "film's_making": "The film is modelled by 8 cubic, periodic and stoichiometric cells of 171 atoms, with no surface and no hydrogen of their own. A learned potential cooled each from a melt, at 10 K/ps from 1,900 to 700 K, at no pressure. r²SCAN relaxed the cells to zero pressure, though a cube keeps a shear stress of about 1 GPa, and aged them: it put a vacancy (neutral, and +2) or a proton at each O, or a hydride beside each metal atom, relaxed, undid that and relaxed again, and kept any form that was over 0.04 eV lower with no O–O or metal–metal bond. A wider search can still find lower ones. A sputtered or ALD film isn't made so, and its structure may differ.", "definitions": "The gap is from the highest filled level to the lowest empty one. The former is a localised tail state, so it isn't a Tauc gap. An edge's zero is the electrostatic potential within 0.5 Å of the O nuclei, less the free atom's, as a mean. It depends on the PAW datasets, so only changes between films in one method mean anything. Those aren't band offsets, since the zero moves with O's neighbours, as a core level does. The mass is the mean of three at the conduction band's minimum, with no carriers. The ions' part is harmonic and at fixed strain, and one soft mode can raise it greatly, so a film's is its cells' median. A metal atom is bonded to each O within 2.65 Å for In, 2.4 for Ga and 2.5 for Zn. The number of atoms that a state is spread over is the inverse of the sum of their shares' squares. Bragg strength is the mean of the three largest |⟨exp(ik·r)⟩|², and crystal-like atoms are counted by Steinhardt's q₆, each for the more ordered of the cations and the anions. A cell that passed 0.35 or 25% was dropped.", "known_errors": "In one cell of InGaZnO₄, Γ alone gave gaps within 0.05 eV (1.1%) of this mesh's in r²SCAN, TASK, HSE06, PBE0, DD-RSH-CAM and G₀W₀, and finer meshes raised r²SCAN's ε∞ by 0.4%. G₀W₀'s gap there, at Γ, was 21% wider from HSE06 than from r²SCAN. Before any ageing, eight cells of InGaZnO₄ that were three times as large had mean gaps at Γ 11 ± 4% narrower in r²SCAN and 7 ± 2% in HSE06 than eight of this size (with standard errors). So the gap isn't converged in size, probably since a larger cell holds a deeper tail state. In r²SCAN those cells were 1.3 ± 0.8% denser, and their mean bonds 0.1 to 0.2% longer. For ten cells drawn at random across the films, r²SCAN in VASP (at 600 eV, with its own PAW datasets) gave gaps at Γ 1.2 to 2.7% narrower than our DFT code's, and pressures of 0.8 to 1.1 GPa, which our DFT code's stiffnesses turn into 0.8 to 1.2% more volume. With harder datasets, at 750 eV and Γ alone, one of them had −0.6 GPa.", "lab_check": "Against measured films, r²SCAN's densities of InGaZnO₄, In₂O₃ and Ga₂O₃ were 2.3% off and the peaks of six bond lengths 0.9% (root mean squares), within our bars of 5 and 2%. Ten measured gaps, of eight compositions from In:Ga:Zn 1:0:1 to Ga₂O₃, were compared with the nearest of ours. On average HSE06's were 21% too narrow, which misses our bar of 15%, r²SCAN's 56%, TASK's 25% and those of G₀W₀ on r²SCAN 6%, while HISS's were 8% too wide, DD-PBE0's 9% and DD-RSH-CAM's 34%. A measured gap is an extrapolated onset, which leaves out the tail states that set these. HSE06's changes with composition were off by 18% of the measured changes (0.14 eV), within our bar of 50%. With no bar set, for InGaZnO₄ and Ga₂O₃ the root of DD-PBE0's ε∞ was 3 to 5% under the refractive index at 620 to 980 nm, and that ε∞ with the ions' part was 1 and 10% over the static permittivity. The masses and edges weren't checked.", "cell": 5, "structure_in_r²SCAN": {"cube's_side_Å": 13.1901, "positions_Å": ["In 11.457 11.849 12.307", "In 5.285 6.522 3.984", "In 2.551 8.304 10.044", "In 9.177 12.923 6.234", "In 4.255 7.203 7.472", "In 11.861 7.091 5.212", "In 0.330 4.136 5.596", "In 1.685 6.724 3.467", "In 6.369 0.057 8.060", "In 7.046 2.076 0.205", "In 6.242 11.459 5.548", "In 2.127 6.066 12.835", "In 7.125 12.874 11.129", "In 6.921 8.411 6.236", "In 3.798 3.615 4.003", "In 0.568 11.832 1.675", "In 5.321 10.068 9.066", "In 11.424 12.612 3.938", "In 9.805 9.501 0.691", "In 11.876 2.544 9.512", "In 3.881 8.123 1.565", "In 6.801 1.963 5.308", "In 7.438 4.048 2.726", "In 9.872 5.154 10.328", "In 8.760 10.467 8.566", "In 11.897 10.818 6.789", "In 9.109 7.024 3.429", "In 2.150 10.505 7.689", "In 5.695 11.564 0.596", "In 12.346 3.761 12.548", "In 6.881 4.745 11.426", "In 8.248 2.703 8.523", "In 3.912 0.888 12.846", "In 11.984 4.587 2.571", "In 3.293 12.436 10.156", "In 3.331 0.895 6.543", "Ga 10.523 4.728 7.123", "Ga 0.748 0.781 11.964", "Ga 12.059 9.101 2.951", "Ga 13.149 9.139 12.984", "Ga 3.033 10.355 12.886", "Ga 4.989 2.179 9.870", "Ga 1.948 2.913 1.177", "Ga 10.117 13.082 9.371", "Ga 4.858 7.432 11.870", "Ga 10.154 1.630 11.945", "Ga 9.326 4.892 0.535", "Ga 4.431 3.732 7.098", "Ga 10.024 8.104 10.627", "Ga 8.002 12.795 2.841", "Ga 5.258 1.250 2.420", "Ga 13.024 6.759 10.970", "Ga 3.720 9.350 4.870", "Ga 3.589 12.054 3.420", "Zn 4.716 4.499 0.819", "Zn 12.415 1.113 6.373", "Zn 12.528 9.659 9.700", "Zn 7.102 7.269 9.327", "Zn 7.131 7.318 0.989", "Zn 1.282 11.619 4.795", "Zn 9.348 9.733 5.084", "Zn 12.421 1.581 1.651", "Zn 1.358 1.314 3.961", "Zn 0.618 12.921 8.836", "Zn 9.841 1.831 1.958", "Zn 4.246 5.293 9.946", "Zn 7.381 9.385 11.618", "Zn 0.519 7.576 7.526", "Zn 10.249 7.925 7.794", "Zn 6.927 9.540 2.828", "Zn 10.239 2.757 4.752", "Zn 7.372 5.294 6.426", "O 3.789 1.178 10.779", "O 9.765 0.073 2.751", "O 10.439 11.954 7.935", "O 0.436 5.194 11.702", "O 6.814 11.096 12.141", "O 8.866 9.069 6.935", "O 3.632 11.982 12.294", "O 12.987 12.920 0.044", "O 5.986 3.882 6.108", "O 7.823 1.319 7.011", "O 4.498 2.145 8.093", "O 12.688 1.122 8.267", "O 5.552 9.989 6.990", "O 12.124 8.716 6.792", "O 5.154 1.979 4.056", "O 4.712 10.810 4.216", "O 7.104 1.103 2.118", "O 8.056 4.205 9.837", "O 3.549 8.897 11.868", "O 11.029 1.804 0.329", "O 6.713 1.397 9.662", "O 11.479 3.700 5.957", "O 7.420 9.792 4.693", "O 6.348 8.200 12.710", "O 0.514 4.968 3.669", "O 9.065 7.004 9.445", "O 4.744 2.301 1.021", "O 8.775 4.152 7.068", "O 5.946 0.364 12.755", "O 10.792 5.864 3.740", "O 12.231 10.037 11.605", "O 7.564 12.981 4.656", "O 1.981 7.120 1.440", "O 5.916 6.400 10.656", "O 8.313 3.017 4.269", "O 4.455 12.843 2.009", "O 8.502 8.523 1.962", "O 0.821 7.797 12.148", "O 8.391 1.263 12.015", "O 5.273 0.065 6.308", "O 10.518 8.598 4.009", "O 3.117 6.456 10.963", "O 10.697 0.920 5.433", "O 8.753 5.513 12.141", "O 11.012 0.196 10.976", "O 11.220 6.752 11.017", "O 0.272 6.099 6.300", "O 5.116 3.763 10.687", "O 10.329 11.331 5.302", "O 5.442 12.103 9.584", "O 2.336 10.236 5.703", "O 1.278 10.324 0.324", "O 8.610 12.148 9.868", "O 10.412 6.472 6.604", "O 2.716 0.001 4.703", "O 12.915 12.279 5.648", "O 0.004 7.978 3.824", "O 3.106 10.414 9.523", "O 2.354 8.245 7.780", "O 6.510 6.787 7.498", "O 7.142 11.331 2.121", "O 13.147 0.349 2.906", "O 11.246 4.450 8.821", "O 0.134 3.288 1.179", "O 4.811 7.925 5.564", "O 1.249 12.806 10.656", "O 3.918 5.225 8.026", "O 11.826 8.817 1.098", "O 4.212 10.128 1.115", "O 13.146 2.260 11.231", "O 11.233 2.709 3.052", "O 3.138 8.284 3.533", "O 7.669 11.766 7.210", "O 5.839 7.896 2.487", "O 2.840 4.272 0.429", "O 11.140 4.978 0.692", "O 1.955 1.358 0.105", "O 3.191 2.982 5.943", "O 0.644 2.114 5.548", "O 12.286 10.915 2.920", "O 10.573 9.306 9.288", "O 5.472 4.664 2.844", "O 2.458 2.483 2.876", "O 3.385 5.620 4.311", "O 10.013 11.463 0.427", "O 0.162 10.916 8.405", "O 7.410 6.617 4.769", "O 7.262 9.324 9.606", "O 0.370 7.881 9.537", "O 9.203 8.839 12.031", "O 4.379 6.490 0.241", "O 2.487 12.724 7.972", "O 4.616 8.141 9.295", "O 6.487 4.092 0.141", "O 8.262 5.828 1.843", "O 8.706 3.220 1.223", "O 10.673 3.307 11.247", "O 9.980 1.653 8.950", "O 2.002 11.281 3.010"], "greatest_shear_stress_from_being_held_cubic_GPa": 1.4}, "network_in_r²SCAN": {"percent_of_atoms_by_their_number_of_bonds": {"In": {"4": 11, "5": 47, "6": 42}, "Ga": {"4": 94, "5": 6}, "Zn": {"4": 89, "5": 11}, "O": {"2": 1, "3": 57, "4": 42}}, "bonds'_quartiles_Å": {"In–O": [2.098, 2.147, 2.206], "Ga–O": [1.825, 1.851, 1.885], "Zn–O": [1.936, 1.982, 2.059]}, "percent_of_linked_polyhedra_that_share": {"a corner": 82, "an edge": 18, "a face": 0}, "radius_of_a_cell's_widest_void_to_the_nuclei_Å": 3.1, "Bragg_strength": 0.13, "percent_of_crystal-like_atoms": 2, "mean_Bader_charges_e": {"In": 1.93, "Ga": 1.93, "Zn": 1.32, "O": -1.29}}, "edge_states_in_HSE06": {"highest_filled": {"atoms_that_it_is_spread_over": 12, "percent_on": {"In": 3, "Ga": 2, "Zn": 10, "O": 85}}, "lowest_empty": {"atoms_that_it_is_spread_over": 150, "percent_on": {"In": 30, "Ga": 8, "Zn": 10, "O": 52}}}, "warnings_on_these_values": ["permittivities: soft_polar_mode"], "values": {"gap, in eV": {"r²SCAN": 1.26, "TASK": 2.2, "HSE06": 2.34, "HISS": 3.25, "DD-PBE0": 3.2, "DD-RSH-CAM": 3.98, "G₀W₀ on r²SCAN": 2.74}, "valence edge against a reference at the O atoms, in eV": {"r²SCAN": -10.22, "TASK": -10.72, "HSE06": -11.03, "HISS": -12.05, "DD-PBE0": -11.56, "DD-RSH-CAM": -12.37}, "conduction edge against a reference at the O atoms, in eV": {"r²SCAN": -8.96, "TASK": -8.52, "HSE06": -8.68, "HISS": -8.8, "DD-PBE0": -8.36, "DD-RSH-CAM": -8.39}, "electron's effective mass, in m₀": {"r²SCAN": 0.229, "TASK": 0.288, "HSE06": 0.256}, "optical permittivity ε∞": {"r²SCAN": 4.05, "DD-PBE0": 3.63}, "ions' part of the static permittivity": {"r²SCAN": 8.4}, "density, in g/cm³": {"r²SCAN": 5.9}, "mean In–O bond, in Å": {"r²SCAN": 2.166}, "mean Ga–O bond, in Å": {"r²SCAN": 1.859}, "mean Zn–O bond, in Å": {"r²SCAN": 2.001}, "mean number of bonds of In": {"r²SCAN": 5.31}, "mean number of bonds of Ga": {"r²SCAN": 4.06}, "mean number of bonds of Zn": {"r²SCAN": 4.11}, "mean number of bonds of O": {"r²SCAN": 3.41}}, "ageing_in_r²SCAN": {"trials": 369, "of_which_lowered_the_cell": 0, "lower_forms_taken": 0, "each_cell's_fall_in_energy_eV": [0.0], "like_trials_afterwards_at_random_sites": 24, "falls_of_over_0.04_eV_in_those": []}, "note_on_the_runs": "A run of the ageing, or of its test, holds dozens to hundreds of relaxations, of which only the longest gives the steps and atoms below. A figure in a warning there is one run's.", "run_times": ["anneals by molecular dynamics, and relaxations with a learned potential, and not DFT, 7 runs (171 atoms): 123 to 1,201 s each on one shared H100.", "r²SCAN relaxation of the atoms and the volume, in our DFT code (171 atoms): 9 s on one H200.", "r²SCAN relaxations that age the cell, in our DFT code, 2 runs (170 to 172 atoms): 310 to 1,215 s each on one H200.", "permittivities by perturbation theory, in r²SCAN and then DD-PBE0, in our DFT code (171 atoms): 199 s on one H200.", "single points in r²SCAN, TASK, HSE06, HISS, DD-PBE0, DD-RSH-CAM, with the search for lower states, in our DFT code (171 atoms): 208 s on one H200.", "G₀W₀ on r²SCAN, in our DFT code (171 atoms): 37 s on one H200.", "effective masses by perturbation theory, in r²SCAN, TASK and HSE06, in our DFT code (171 atoms): 24 s on one H200.", "r²SCAN relaxations that test the cell's ageing, in our DFT code (170 atoms): 106 s on one H200."]}